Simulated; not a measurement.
{"formula": "Ce2SbS5Br", "space_group": "P2_1/c", "property": "refractive index and optical absorption", "method": {"name": "r²SCAN by independent particles, moved to HSE06's gap, without excitons, local fields, phonons or spin–orbit coupling", "program": "dft", "known_error": "We have no test on magnets, and in our tests on 54 other crystals with direct gaps over 1.2 eV, it missed the refractive index measured below the gap by 3% on average."}, "notes": ["Spin–orbit coupling, which is left out, splits a partly filled f shell, and may change the gap and this spectrum markedly.", "The onsets share the error of HSE06's gap. We have no test on such magnets, and in our tests on 44 magnetic insulators of 3d metals HSE06 missed the measured gap by 0.7 eV on average.", "Coordinates of k are in the reciprocal axes of the conventional cell.", "The remaining notes are on the crystal's structure and ground state.", "r²SCAN leaves the 4f electron of trivalent Ce at the Fermi level, which can make an insulator a metal. A partly filled 4f shell has several states in r²SCAN, and a calculation can end in one that is up to 0.1 eV per atom above the lowest.", "Beside the open 4f shell of trivalent Ce, Eu or Yb, the gap in r²SCAN usually opens at the 4f levels, and was 4 to 8 times too narrow in our tests on five oxides.", "r²SCAN can choose the wrong magnetic order, or give one to a crystal that really has none."], "caution": "The crystal's structure or ground state is in some doubt; see the notes after the results.", "structure": {"cell": {"a": 5.542, "b": 17.829, "c": 8.906, "beta": 90.05}, "sites": [["Ce", "4e", 0.241, 0.1977, 0.3449], ["Ce", "4e", 0.2512, 0.0301, 0.7777], ["Sb", "4e", 0.2963, 0.6691, 0.4829], ["S", "4e", 0.0636, 0.1734, 0.6565], ["S", "4e", 0.2468, 0.5425, 0.5736], ["S", "4e", 0.2551, 0.6414, 0.2147], ["S", "4e", 0.259, 0.1547, 0.0203], ["S", "4e", 0.438, 0.1736, 0.6554], ["Br", "4e", 0.2481, 0.0279, 0.4038]], "relaxed_in": "r²SCAN", "starting_structure": "a calculated one from the Materials Project"}, "values": {"refractive_index_at_long_wavelengths": 2.42, "electronic_permittivity": 5.85, "refractive_index_at_589_nm": 2.52, "refractive_index_at_589_nm_by_polarisation": {"along b": 2.44, "at 7° from c": 2.48, "nearly perpendicular to the bc plane": 2.62}, "birefringence_at_long_wavelengths": 0.155, "birefringence_at_589_nm": 0.18, "abbe_number": null, "onset_of_direct_absorption_at_1_per_μm_eV": 2.76, "onset_above_band_gap_eV": 0.08, "onset_of_direct_absorption_at_10_per_μm_eV": 4.27, "direct_absorption_at_589_nm_per_μm": 0, "efficiency_of_an_ideal_solar_cell_0.5_μm_thick_by_direct_absorption_percent": 4.7}, "ground_state": {"method": "r²SCAN", "program": "dft", "energy_above_hull_meV_per_atom": 7, "magnetic_order": "ferromagnetic", "kind_of_order_is_decided_in_this_method": false}, "notes_on_the_results": {"notes": ["Every transition is moved up by 1.91 eV, which makes the least direct gap 2.70 eV, as in HSE06. The band gap in HSE06 is 2.67 eV, and without phonons nothing is absorbed between the two.", "The transition across r²SCAN's least direct gap, at a point near k = (0.49, 0, 0.17), is forbidden or nearly so: its Kane energy 2|p|²/m is under 0.01 eV. The first transition at that point whose mean Kane energy is 1 eV or more lies 1.63 eV higher.", "Some polarisation reaches 1 per μm at 2.73 eV, and at 2.94 eV all of them do, a spread of 0.20 eV. The first polarisation lies along b and the last along b, 0° apart. In between, the strongest absorption falls back to 0.44 per μm, at 2.88 eV.", "Up to 10 eV, the mean ε₂, smoothed by 0.1 eV, has a peak of 9.6 at 7.8 eV.", "The mean index rises by 0.0860 from 656 to 486 nm, for an Abbe number of 17.7, which doesn't count, since the crystal absorbs at or near those wavelengths.", "Sunlight (AM1.5G) offers 4.3 mA/cm² above the band gap of 2.67 eV, of which a film 500 nm thick on a mirror, with no reflection at its front, absorbs 2.2. With only the radiative loss of a perfect absorber with that gap, a film's efficiency would be 4.7%. That is as uncertain as the absorption near the edge.", "The shift exceeds the gap that it corrects, so the strength of the absorption near the edge is uncertain. Where that absorption is strong, the index is uncertain too, even at long wavelengths. In a magnet one shift for all transitions is crude, and those within an ion's own shell, which colour many such crystals, are missing. Local fields, which are strong in a molecule or a molecular ion, would lower the index most along its bonds, and can halve the birefringence. If p, d or f levels of Sb form a band edge, spin–orbit coupling mixes them, which can brighten a weak or forbidden transition, though not one that parity forbids, and can shrink the spread between polarisations. r²SCAN misplaces the f levels of Ce, so the transitions from or to them are unreliable.", "The remaining notes are on the crystal's structure and ground state.", "The crystal's relaxation began in space group Pnma with 36 atoms in the primitive cell, and didn't keep that symmetry.", "The magnetic order is undecided, since no other order was obtained on this structure."]}, "run_times": {"this_property": ["HSE06 single point with band energies (36 atoms, 8 k-points, bands at 5 k-points, spin-polarised): 40 min on 32 vCPUs (AMD EPYC).", "r²SCAN single point with independent-particle optics, with its SCF unconverged, 4 runs (36 atoms, 56 k-points, spin-polarised): from 11 min (1 k-point for the optics, 149 empty bands) to 26 min (256 empty bands) on 16 vCPUs (AMD EPYC), summing to 75 min.", "r²SCAN single point with independent-particle optics, 2 runs (36 atoms, 56 k-points, spin-polarised): 29 min (1 k-point for the optics, 149 empty bands) and 94 min (256 empty bands, k·p interpolation between the k-points) on 32 vCPUs (Intel Xeon).", "Together these used 107 vCPU-hours."]}}